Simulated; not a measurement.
{"formula": "MgPtSn", "space_group": "Pnma", "property": "electric field gradients and quadrupole couplings", "method": {"name": "r²SCAN", "program": "dft", "known_error": "These runs use's own PAW data, which differ from the ground state's."}, "notes": ["The gradients are for atoms at rest. Vzz is the tensor's principal value of largest size. A coupling is the size of eQVzz/h, for the isotope's tabulated quadrupole moment Q (Stone, IAEA, INDC(NDS)-0833, 2021).", "Spin–orbit coupling is left out, which can move the gradients at and beside Pt and Sn. In our tests it moved some heavy elements' by next to nothing, and Bi's in Bi₂Se₃ by over half.", "We haven't compared a gradient at Pt with measurement, so the known error doesn't cover it."], "caution": "Some of these results are doubtful; see the notes after them.", "values": {"sites": {"Mg": {"Vzz_1e21_V_per_m2": 1.78, "asymmetry": 0.05, "isotope": "25Mg", "quadrupole_coupling_size_MHz": 8.58, "highest_NQR_line_MHz": 2.57}, "Pt": {"Vzz_1e21_V_per_m2": 14.8, "asymmetry": 0.91, "Vzz_axis": "at 86° to its shortest bond (to Sn)"}, "Sn": {"Vzz_1e21_V_per_m2": -13.3, "asymmetry": 0.55}}}, "structure": {"cell": {"a": 6.742, "b": 4.039, "c": 8.621}, "sites": [["Mg", "4c", -0.0197, 0.25, 0.1778], ["Pt", "4c", 0.2206, 0.25, 0.6486], ["Sn", "4c", 0.3283, 0.25, 0.9451]], "relaxed_in": "r²SCAN", "starting_structure": "a guess, made by putting other elements into a known structure and scaling its cell"}, "ground_state": {"method": "r²SCAN", "program": "dft", "energy_above_hull_meV_per_atom": 92, "magnetic_order": "none"}, "notes_on_the_results": {"notes": ["By Löwdin's projections in the DFT code, Pt's d orbitals hold 9.26 electrons, and dxy + dx²−y² − (dxz + dyz)/2 − dz² is −0.08, with z along the axis of Vzz. These counts move charge from anions to cations, so they compare only between sites with like neighbours, and to about 0.03 electron. A positive imbalance makes Vzz more positive, but uneven p orbitals, which aren't counted, often outweigh it.", "The gradient at Pt is what is left of large parts that cancel.", "At Mg and Sn, a coarser mesh of k-points may change the gradient by up to a quarter, or by 0.04 × 10²¹ V/m² where it is small.", "Where the asymmetry is near 1, Vzz's sign and axis say little.", "The remaining notes are on the crystal's structure and ground state.", "The crystal's relaxation moved far from the starting structure.", "The crystal lies 92 meV per atom above another structure of this formula, one from OQMD in space group F-43m."]}, "run_times": {"this_property": ["r²SCAN single point with electric field gradients (12 atoms, 840 k-points): 2.1 min on 4 vCPUs (Intel Xeon).", "r²SCAN single point with electric field gradients on a coarser k-mesh as a check (12 atoms, 360 k-points): 55 s on 4 vCPUs (Intel Xeon).", "r²SCAN single point (12 atoms, 360 k-points): 90 s on 4 vCPUs (Intel Xeon).", "Together these used 18 vCPU-minutes."]}}